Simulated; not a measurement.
{"subject": "GaP with B on 3.12% of the Ga sites (7.7×10²⁰ cm⁻³)", "series": ["Dopants on 3.12% of the Ga sites of GaP (7.7×10²⁰ cm⁻³)", "B on Ga in GaP"], "host": {"name": "GaP", "space_group": "F-43m", "conventional_vectors_ang": {"a": [5.452, 0.0, 0.0], "b": [0.0, 5.452, 0.0], "c": [0.0, 0.0, 5.452]}, "about": "Its lattice was relaxed beforehand in our DFT code, with r²SCAN.", "conduction_edge_at": "0.86 of the way from Γ to X", "valence_edge_at": "Γ"}, "cell": {"about": "One neutral dopant in a periodic cell with the undoped lattice, so the dopants form an ordered array, all of them substitutional, with no pairs, clusters or compensating defects. It doesn't show whether so much can be dissolved, or how much of it would be active in a real sample. In particular, one neutral dopant can't form a negative DX centre by taking another's electron.", "formula": "Ga31P32B", "nearest_dopants_apart_ang": 10.9, "vectors_ang": [[10.904, 0.0, 0.0], [0.0, 10.904, 0.0], [0.0, 0.0, 10.904]]}, "structure": {"method": "r²SCAN in VASP 6.6.1 (our patched build), on a k-mesh of 3×3×3, through Γ, with our own optimiser. PBEsol first relaxed 6 starts with no symmetry in a cell of 64 atoms: the dopant on its site, with its neighbours moved out or in, with a bond broken in either of two ways, and shaken. r²SCAN then relaxed the lowest few there, each with the symmetry that it nearly had, and the best once more with no symmetry and a bond stretched. A form with less symmetry is taken only if it's lower by about 0.03 eV. In r²SCAN, a dopant whose valence differs from the replaced atom's began with a moment, and unless one is given lost it, or was lower without it. A hybrid's own relaxation, which wasn't run, might trap a carrier that this leaves free.", "site": "Ga site, beside 4 P", "point_group": "-43m", "keeps_the_site's_symmetry": true, "dopant's_move_ang": 0.0, "bonds_ang": ["P 2.081", "P 2.081", "P 2.081", "P 2.081"], "the_replaced_atom's_bonds_ang": ["P 2.361", "P 2.361", "P 2.361", "P 2.361"], "atoms_near_the_dopant_ang": ["B 0.000 0.000 0.000", "P -1.201 -1.201 1.202", "P -1.201 1.202 -1.201", "P 1.202 -1.201 -1.201", "P 1.202 1.202 1.202", "Ga -0.008 2.672 2.672", "Ga 0.008 2.672 -2.672", "Ga 0.008 -2.672 2.672", "Ga -0.008 -2.672 -2.672", "Ga 2.672 -0.008 2.672", "Ga 2.672 0.008 -2.672", "Ga 2.672 2.672 -0.008", "Ga 2.672 -2.672 0.008", "Ga -2.672 0.008 2.672", "Ga -2.672 -0.008 -2.672", "Ga -2.672 2.672 0.008", "Ga -2.672 -2.672 -0.008"]}, "lattice_strain": {"method": "r²SCAN in VASP 6.6.1 (our patched build): the doped cell's stress, less the undoped cell's and corrected for the plane waves' cutoff and the forces left on its atoms, over the host's stiffness. This is the strain that would free the cell, to first order, averaged over the dopant's orientations. It includes the free carriers' own effect. The bands below are at the undoped lattice, and the gap's further change is the undoped host's under this strain, in r²SCAN.", "known_error": "Against measured lattices, for 17 dopants in Si, Ge, diamond, GaAs, GaSb and two oxides, the median error in the strain over the dopants' density was 0.25 Å³, or 9%, with every sign right, which passed our check. In those oxides, Nb's in SrTiO₃ was 1% too large, and Sn's in In₂O₃ 37% too small. It has no layered host.", "mean_linear_strain_percent": -0.519, "linear_strain_over_the_dopants'_density_ang3": -6.73, "gap's_further_change_eV": -0.026}, "bands": {"method": "Each method is a self-consistent run in VASP 6.6.1 (our patched build) on the structure above, with a Gaussian smearing of 0.08 eV and no spin–orbit coupling. Our own script unfolds its orbitals by projecting them on the host's Bloch states. A doped cell's band edge is where most of the weight of the host's edge state has gone, so the dopant's own states may lie in the gap beyond it. Where the dopant splits degenerate states, an edge or valley is the mean of those that fold onto one k-point of the cell. Changes are from the same cell with no dopant, and an edge's own shift is against the mean potential at the cores of the host's atoms beyond the dopant's neighbours. A share on an atom is that of the weight within all the atoms' spheres. Carriers count as free where over half of their orbital (or 35%, if that gives a whole number of them) lies on the host's few states nearest the edge, or nearly all on its nearest dozen, and the edge itself holds some. Two filled orbitals that share one such state evenly count as one. The plane waves reach 430 eV, with the PAW files B_GW, Ga_d_GW and P_GW.", "known_error": "For 11 isovalent dopants in tetrahedral hosts and In₂O₃, HSE06's change of gap, with the lattice free, always had the measured sign, and a median error of 0.02 eV, or 18% (15 to 34% in the meta-GGAs). It missed our check on the differences between one host's dopants. In our tests on F in ZnO and Al in Si, a cutoff of 620 eV with finer grids moved the meta-GGAs' change of gap, Fermi level and mass by at most 1%. For Al in 54 atoms of Si, a finer k-mesh moved HSE06's by 3%, 1% and under 1%. The array's shape matters. For 147 dopants in two shapes of cell, scaled to one concentration, r²SCAN's change of gap differed by a median of 0.012 eV (28% of it), and for one in ten by over 0.04 eV, or more than its own size. ", "HSE06, a screened hybrid": {"k_mesh": "2×2×2, shifted off Γ", "spin": "It was run without spin.", "outcome": "It gives no free carriers.", "undoped_gap_eV": 2.262, "gap_change_eV": -0.034, "conduction_edge": {"shift_eV": -0.031, "weight_kept_percent": 93, "on_the_dopant_percent": 2.5}, "valence_edge": {"shift_eV": 0.003, "weight_kept_percent": 98, "on_the_dopant_percent": 0.4}, "gap_between_the_cell's_filled_and_empty_bands_at_the_k_points_run_eV": 2.228, "next_valleys": [{"band": "conduction", "at": "L", "from_the_edge_when_undoped_eV": 0.24, "change_eV": -0.033}, {"band": "conduction", "at": "Γ", "from_the_edge_when_undoped_eV": 0.508, "change_eV": 0.02}], "conduction_band_at_the_level_that_one_electron_for_each_dopant_would_reach": {"slope_over_the_undoped_band's": 0.96, "at_each_pair_of_k_points": [1.04, 0.93, 0.94, 0.95], "with_only_the_seven_nearest_put_down_to_the_array": 0.94, "with_the_array's_own_slowing": 0.89, "weight_kept_percent": 87, "on_the_dopant_percent": 2.8, "mostly_in_its_shell": "p", "on_the_replaced_atom_when_undoped_percent": 1.9}}, "r²SCAN, a meta-GGA": {"k_mesh": "6×6×6, shifted off Γ", "spin": "It was run without spin.", "outcome": "It gives no free carriers.", "undoped_gap_eV": 1.85, "gap_change_eV": -0.04, "conduction_edge": {"shift_eV": -0.04, "weight_kept_percent": 92, "on_the_dopant_percent": 2.7}, "valence_edge": {"shift_eV": 0.0, "weight_kept_percent": 98, "on_the_dopant_percent": 0.4}, "gap_between_the_cell's_filled_and_empty_bands_at_the_k_points_run_eV": 1.792, "next_valleys": [{"band": "conduction", "at": "L", "from_the_edge_when_undoped_eV": 0.184, "change_eV": -0.02}, {"band": "conduction", "at": "Γ", "from_the_edge_when_undoped_eV": 0.486, "change_eV": 0.021}], "conduction_band_at_the_level_that_one_electron_for_each_dopant_would_reach": {"slope_over_the_undoped_band's": 0.95, "at_each_pair_of_k_points": [1.05, 0.91, 0.93, 0.94], "with_only_the_seven_nearest_put_down_to_the_array": 0.93, "with_the_array's_own_slowing": 0.87, "weight_kept_percent": 83, "on_the_dopant_percent": 3.0, "mostly_in_its_shell": "p", "on_the_replaced_atom_when_undoped_percent": 1.9}}, "TASK, a meta-GGA made for band gaps": {"k_mesh": "6×6×6, shifted off Γ", "spin": "It was run without spin.", "outcome": "It gives no free carriers.", "undoped_gap_eV": 2.371, "gap_change_eV": -0.057, "conduction_edge": {"shift_eV": -0.046, "weight_kept_percent": 91, "on_the_dopant_percent": 2.6}, "valence_edge": {"shift_eV": 0.011, "weight_kept_percent": 98, "on_the_dopant_percent": 0.4}, "gap_between_the_cell's_filled_and_empty_bands_at_the_k_points_run_eV": 2.308, "next_valleys": [{"band": "conduction", "at": "L", "from_the_edge_when_undoped_eV": 0.232, "change_eV": -0.019}, {"band": "conduction", "at": "Γ", "from_the_edge_when_undoped_eV": 0.797, "change_eV": -0.002}], "conduction_band_at_the_level_that_one_electron_for_each_dopant_would_reach": {"slope_over_the_undoped_band's": 0.93, "at_each_pair_of_k_points": [1.04, 0.88, 0.91, 0.93], "with_only_the_seven_nearest_put_down_to_the_array": 0.91, "with_the_array's_own_slowing": 0.86, "weight_kept_percent": 83, "on_the_dopant_percent": 2.7, "mostly_in_its_shell": "p", "on_the_replaced_atom_when_undoped_percent": 1.9}}, "LAK, a meta-GGA made for gaps and bonding": {"k_mesh": "6×6×6, shifted off Γ", "spin": "It was run without spin.", "outcome": "It gives no free carriers.", "undoped_gap_eV": 2.245, "gap_change_eV": -0.046, "conduction_edge": {"shift_eV": -0.044, "weight_kept_percent": 91, "on_the_dopant_percent": 2.8}, "valence_edge": {"shift_eV": 0.002, "weight_kept_percent": 98, "on_the_dopant_percent": 0.4}, "gap_between_the_cell's_filled_and_empty_bands_at_the_k_points_run_eV": 2.199, "next_valleys": [{"band": "conduction", "at": "L", "from_the_edge_when_undoped_eV": 0.23, "change_eV": -0.027}, {"band": "conduction", "at": "Γ", "from_the_edge_when_undoped_eV": 0.665, "change_eV": 0.012}], "conduction_band_at_the_level_that_one_electron_for_each_dopant_would_reach": {"slope_over_the_undoped_band's": 0.95, "at_each_pair_of_k_points": [1.05, 0.91, 0.93, 0.94], "with_only_the_seven_nearest_put_down_to_the_array": 0.93, "with_the_array's_own_slowing": 0.87, "weight_kept_percent": 83, "on_the_dopant_percent": 3.0, "mostly_in_its_shell": "p", "on_the_replaced_atom_when_undoped_percent": 1.9}}, "agreement": "The methods agree on the number of free carriers. At the undoped lattice the gap narrows in HSE06, r²SCAN, TASK and LAK."}, "run_times": ["PBEsol relaxation of a doped cell in VASP, 6 runs (64 atoms): 286 to 491 s each on 8 vCPUs (AMD EPYC).", "r²SCAN relaxation of a doped cell in VASP, 2 runs (64 atoms): 1,272 to 3,122 s each on 32 vCPUs (AMD EPYC).", "r²SCAN stress of the doped cell in VASP (64 atoms): 1,199 s on 32 vCPUs (Intel Xeon).", "r²SCAN stress of the undoped cell in VASP (64 atoms): 1,033 s on 32 vCPUs (Intel Xeon).", "r²SCAN bands of the doped cell in VASP (64 atoms): 1,169 s on 32 vCPUs (AMD EPYC).", "r²SCAN bands of the undoped cell in VASP (64 atoms): 984 s on 32 vCPUs (AMD EPYC).", "TASK bands of the doped cell in VASP (64 atoms): 1,136 s on 32 vCPUs (AMD EPYC).", "TASK bands of the undoped cell in VASP (64 atoms): 3,994 s on 32 vCPUs (AMD EPYC).", "LAK bands of the doped cell in VASP (64 atoms): 874 s on 32 vCPUs (Intel Xeon).", "LAK bands of the undoped cell in VASP (64 atoms): 972 s on 32 vCPUs (AMD EPYC).", "HSE06 bands of the doped cell in VASP (64 atoms): 5,066 s on 32 vCPUs (Intel Xeon).", "HSE06 bands of the undoped cell in VASP (64 atoms): 5,835 s on 32 vCPUs (AMD EPYC)."]}